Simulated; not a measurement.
{"formula": "KAg2SbS4", "space_group": "I-42m", "property": "the gap and the moments in a hybrid functional", "method": {"name": "a hybrid functional, starting from the crystal as relaxed in r²SCAN+rVV10", "program": "dft", "settings": {"hybrid": "PBE0"}, "run_in": "PBE0", "as_run": ["The DFT code calculated the crystal as relaxed in r²SCAN+rVV10, with no atom moved, in PBE0, which has 25% exact exchange at every range, with the rest of exchange and correlation from PBE."], "in_general": "Bands and any moments are made self-consistent in the hybrid from the ground state's magnetic order, with atoms held and without spin–orbit coupling. The less a crystal screens, the more exact exchange it needs. In our tests against 125 nonmagnetic solids' measured gaps, HSE06 was mostly nearer where PBE0 gave under 5 eV, which averaged 0.5 too wide. PBE0 was nearer above. Beyond 6.5 eV both fell short. The DFT code gives the levels and the moments, and our own scripts find the band edges among them."}, "notes": ["The DFT code calculated the crystal as relaxed in r²SCAN+rVV10, with no atom moved, in PBE0, which has 25% exact exchange at every range, with the rest of exchange and correlation from PBE."], "values": {"band_gap_by_PBE0_in_eV": 1.93}, "structure": {"cell": {"a": 6.865, "c": 8.349}, "sites": [["K", "2a", 0, 0, 0], ["Ag", "4d", 0, 0.5, 0.25], ["Sb", "2b", 0, 0, 0.5], ["S", "8i", 0.1996, 0.1996, 0.3409]], "relaxed_in": "r²SCAN+rVV10", "starting_structure": "a measured one from the Crystallography Open Database"}, "notes_on_the_results": {"notes": ["Band gap (PBE0): 1.93 eV, indirect, from the zone-boundary point k = (0, 0, 1) to Γ. The least direct gap is 2.78 eV, at the zone-boundary point k = (0, 0, 1). r²SCAN+rVV10's own gap is 0.59 eV, and its least direct gap is 1.34 eV. Here k is in the reciprocal axes of the conventional cell."]}, "run_times": {"this_calculation": ["PBE0 single point (8 atoms, 5×5×5 k-mesh): 19 s on 16 vCPUs (AMD EPYC).", "PBE0 single point with band energies (8 atoms, 5×5×5 k-mesh, bands at 2 k-points): 36 s on 16 vCPUs (AMD EPYC).", "Together these used 15 vCPU-minutes."]}}